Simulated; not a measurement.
{"formula": "HfAu", "space_group": "P4/nmm", "property": "relaxed structure and ground state", "method": {"name": "r²SCAN", "program": "dft", "spin_orbit_shift_from": {"band gap": "r²SCAN+SOC", "formation energy": "r²SCAN+SOC"}, "in_general": "The crystal is relaxed with density functional theory in a plane-wave PAW code, using r²SCAN, a meta-GGA functional, with spin. DFT starts from a learned potential's guess (PET-MAD or PET-OMat) where that lies near the starting structure, and from the starting structure too where the guess goes far. A few collinear magnetic orders are tried wherever a moment survives, and the relaxation keeps the starting symmetry unless such an order lowers it. All this is at 0 K, for perfectly ordered crystals, without zero-point energy, spin–orbit coupling, a Hubbard U or long-range dispersion forces.", "caveats": ["In tests, the formation energies of hafnium's oxides and nitrides differed by up to 0.07 eV per atom between programs that used the same functional."]}, "values": {"volume_Å3_per_atom": 19.28, "density_g_per_cm3": 16.17, "formation_energy_eV_per_atom": -0.584, "cohesive_energy_eV_per_atom": 5.48, "band_gap_eV": 0.0, "formation_energy_with_spin_orbit_eV_per_atom": -0.606, "band_gap_with_spin_orbit_eV": 0.0, "magnetic_order": "none"}, "structure": {"origin_choice": 2, "cell": {"a": 3.491, "c": 6.33}, "sites": [["Hf", "2c", 0.25, 0.25, 0.1485], ["Au", "2c", 0.25, 0.25, 0.6278]], "relaxed_in": "r²SCAN", "starting_structure": "a calculated one from the Materials Project", "before_relaxation": {"space_group": "P4/nmm", "origin_choice": 2, "cell": {"a": 3.484, "c": 6.321}, "sites": [["Hf", "2c", 0.25, 0.25, 0.1484], ["Au", "2c", 0.25, 0.25, 0.6286]]}}, "notes_on_the_results": {"notes": ["Relaxed HfAu: space group P4/nmm, 4 atoms in the primitive cell, 19.28 Å³ per atom, 16.17 g/cm³", "Neighbours: Hf has 6 Au (4 at 2.85, 1 at 3.03 and 1 at 3.30 Å) and 8 Hf (4 at 3.10 and 4 at 3.49 Å). Au has 6 Hf (4 at 2.85, 1 at 3.03 and 1 at 3.30 Å) and 4 Au at 2.95 Å.", "Formation energy: −0.584 eV per atom, from hcp Hf (space group P6_3/mmc) and fcc Au (space group Fm-3m).", "Magnetism: no moments. No lower state came from starting with parallel spins.", "Band gap (r²SCAN): none, so it is a metal. The density of states at the Fermi level, averaged over about 0.1 eV, is 0.47 per eV per atom.", "In r²SCAN it is a metal with spin–orbit coupling and without it. The coupling raises the density of states at the Fermi level by 0.01 per eV per atom, to 0.48.", "In r²SCAN the coupling lowers the formation energy by 0.022 eV per atom, to −0.606."]}, "run_times": {"this_calculation": ["r²SCAN single point, 4 runs (4 atoms): from 4 s (392 k-points, light settings) to 6 s (392 k-points, spin-polarised, light settings) on 4 vCPUs (Intel Xeon), summing to 20 s.", "r²SCAN relaxation (4 atoms, 486 k-points, 6 steps): 8 s on 4 vCPUs (Intel Xeon).", "r²SCAN relaxation (4 atoms, 2,744 k-points, 4 steps): 22 s on 16 vCPUs (Intel Xeon).", "r²SCAN single point with band energies (4 atoms, 576 k-points, bands at 270 k-points): 19 s on 4 vCPUs (Intel Xeon).", "r²SCAN single point with density of states (4 atoms, 1,728 k-points): 12 s on 4 vCPUs (Intel Xeon).", "r²SCAN+SOC single point with density of states (4 atoms, 1,728 k-points): 25 s on 16 vCPUs (Intel Xeon).", "Together these used 16 vCPU-minutes."]}}